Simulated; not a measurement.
{"molecule": "GaMeF", "what": "The cross section and rate for the ionisation of fluoro(methyl)gallium by electrons, with its polarisability, in the gas", "formula": "CH3FGa", "ligands": {"Me": "methyl"}, "about": "Each species is calculated as one molecule in vacuum, in its lowest form found. Molecules are chosen to fill series, and some have never been made.", "series": ["The ions of MMeF, in the gas", "The ions of GaFX, in the gas", "The ions of GaMeX, in the gas", "The ions of GaMeₙF, in the gas", "The ions of GaMe₂₋ₙFₙ, in the gas", "The ions of GaMeFₙ, in the gas"], "method": {"structure": "The lowest form found of the neutral, a doublet, from starts that the learned potential OrbMol-v2 proposed. It was relaxed in ωB97X-D3(BJ), in PySCF.", "cross_section": "The binary-encounter-Bethe (BEB) model of Kim and Rudd (Phys. Rev. A 50, 3954), a formula with no fitted constant, on the binding and kinetic energies of Hartree–Fock orbitals from PySCF 2.15.1. Those are in def2-TZVP. The level with the largest share (99%) of the orbital that ωB97X-D3(BJ)'s ion lacks is moved to ωB97M-V's vertical ionisation energy, as is any that lies above that, and the others keep Hartree–Fock's energies, which are often too deep. The rates depend strongly on those levels, so they're rougher than the peak. It's the total over all the ions that a collision gives, but leaves out excitation followed by autoionisation. Orbitals of like energies are listed together. Atoms beyond Ne have that basis uncontracted, and SBKJC core potentials, after Huo and Kim (Chem. Phys. Lett. 319, 576). Ionisation from those cores is left out.", "on_G₀W₀'s_levels": "The same sum, on ωB97X-D3(BJ)'s orbitals in that basis, with their binding energies from PySCF's G₀W₀ (density-fitted, by analytic continuation), and with no level moved. Each estimates a band of the photoelectron spectrum, without spin–orbit coupling, though beyond about 20 eV a real band often breaks up into satellites. Levels that DFT puts deeper than 40 eV only keep DFT's energies, and are marked so. A level's make-up is Löwdin's, in the free atoms' orbitals. Each spin has levels of its own, which only roughly stand for the ion's multiplets.", "dipole_and_polarisability": "ωB97M-V without its VV10 term, in PySCF, with all electrons in x2c-TZVPPall and diffuse functions. The polarisability is the electronic part alone, from the dipole in small static fields."}, "checks_against_measurements": ["On 13 measured peak cross sections of main-group molecules (etchants, CO2 and halides of Si, Ga, Ge and Sn), BEB on Hartree–Fock's levels is off by a mean of 1.54 Å² (20.6%), and it misses the limits that were set beforehand (20% in values, 50% in their differences, and 85% of those with the right sign). Its mean signed error is -9.8%, and its largest is 3.71 Å². Its differences between related molecules are 38% off, and 10 of the 11 that are clearly not zero have the right sign. On those 13, BEB on G₀W₀'s levels is off by 22.7%, and misses the limits too. On 7 more (alcohols, oxides of nitrogen and C2H2), which are too few to judge, the two are off by 12.5% and 20.6%, or 16.1% and 19.5% with a rough value for SiMe4.", "The rates, and the cross sections away from the peak, aren't checked.", "On 240 measured photoelectron bands up to 20 eV, of 50 small closed-shell molecules with no metal (matched in order), G₀W₀ is off by a mean of 0.24 eV (1.6%) and at most 1.0 eV, which passes the limit of 3% that was set beforehand. On 58 measured first bands of closed shells, many with heavy atoms, G₀W₀ is off by a mean of 0.15 eV (1.3%) and at most 0.5 eV, which passes the limit of 3% that was set beforehand. Radicals' aren't checked.", "On 16 measured polarisabilities (of hydrides, halides, three metallocenes and OsO4), ωB97M-V is off by a mean of 0.31 Å³ (3.6%), which passes the limit of 6% that was set beforehand, as do its trends. It had no case like this one, so this counts as unchecked."], "vertical_ionisation_energy_eV": {"ωB97M-V": 8.35, "PBE0-D3(BJ)": 8.39, "r²SCAN-D4": 8.46, "B2GP-PLYP-D3(BJ)": 8.34, "CCSD(T)": 8.35}, "Hartree–Fock_orbitals_[binding_eV,kinetic_eV,electrons]": [[8.8, 28.8, 1, "moved to the ionisation energy"], [11.8, 35.3, 1], [13.4, 41.6, 1], [15.4, 38.9, 3], [15.4, 46.9, 1], [15.6, 69.1, 2], [15.7, 61.4, 1], [16.0, 71.5, 1], [16.9, 73.0, 1], [17.5, 70.2, 1], [25.2, 35.9, 1], [25.9, 38.8, 1], [32.2, 350.2, 10], [40.6, 107.2, 2], [123.4, 166.7, 6], [179.4, 88.6, 2], [305.5, 435.9, 2], [713.3, 1013.4, 2]], "BEB_cross_section_Å²": {"10 eV": 0.182, "12 eV": 0.403, "15 eV": 0.834, "20 eV": 2.12, "30 eV": 4.11, "50 eV": 5.99, "70 eV": 6.57, "100 eV": 6.64, "200 eV": 5.67, "500 eV": 3.65, "1000 eV": 2.33}, "its_peak": {"eV": 88, "Å²": 6.68}, "BEB_rate_coefficient_for_Maxwellian_electrons_m³_per_s": {"kT = 2 eV": {"value": 2.2e-16, "with_the_methods'_highest_and_lowest_ionisation_energies": [2.1e-16, 2.2e-16]}, "kT = 3 eV": {"value": 1.4e-15, "with_the_methods'_highest_and_lowest_ionisation_energies": [1.4e-15, 1.4e-15]}, "kT = 5 eV": {"value": 8.3e-15, "with_the_methods'_highest_and_lowest_ionisation_energies": [8.1e-15, 8.3e-15]}, "kT = 10 eV": {"value": 4.2e-14, "with_the_methods'_highest_and_lowest_ionisation_energies": [4.2e-14, 4.2e-14]}}, "on_G₀W₀'s_levels": {"G₀W₀_levels_[binding_eV,kinetic_eV,electrons,make-up]": [[8.4, 34.5, 1, "33% Ga 4s, 32% Ga 4p"], [11.6, 49.0, 1, "45% C 2p, 26% F 2p"], [12.5, 58.9, 1, "39% F 2p, 37% C 2p"], [13.5, 82.2, 3, "93% F 2p"], [13.7, 77.5, 1, "85% F 2p"], [14.6, 32.5, 1, "53% C 2p, 34% H 1s"], [14.8, 28.1, 3, "57% C 2p, 36% H 1s"], [15.3, 61.9, 1, "58% F 2p"], [15.6, 59.8, 1, "55% F 2p, 25% Ga 4s"], [22.7, 49.3, 2, "48% C 2s, 37% H 1s"], [26.7, 349.3, 10, "98% Ga 3d"], [34.6, 107.6, 2, "88% F 2s"], [105.4, 165.6, 6, "100% Ga 3p", "DFT's"], [156.3, 87.9, 2, "99% Ga 3s", "DFT's"], [279.7, 435.5, 2, "99% C 1s", "DFT's"], [671.9, 1012.9, 2, "100% F 1s", "DFT's"]], "BEB_cross_section_Å²": {"10 eV": 0.157, "12 eV": 0.361, "15 eV": 0.901, "20 eV": 2.48, "30 eV": 4.72, "50 eV": 6.79, "70 eV": 7.41, "100 eV": 7.46, "200 eV": 6.38, "500 eV": 4.11, "1000 eV": 2.63}, "its_peak": {"eV": 86, "Å²": 7.51}, "BEB_rate_coefficient_for_Maxwellian_electrons_m³_per_s": {"kT = 2 eV": 2.1e-16, "kT = 3 eV": 1.5e-15, "kT = 5 eV": 9.2e-15, "kT = 10 eV": 4.8e-14}, "agreement": "Its first level, at 8.39 eV, is within 1% of ωB97M-V's vertical ionisation energy. Its peak is 12% above that on Hartree–Fock's levels, and its rate at kT = 3 eV is 5% above theirs."}, "in_ωB97M-V": {"dipole_moment_D": 2.84, "mean_polarisability_Å³": 7.16}, "atoms_in_ωB97X-D3(BJ)_Å": "Ga 0.000 0.000 0.000; C -0.822 0.375 -1.786; H -1.906 0.314 -1.665; H -0.490 -0.411 -2.469; H -0.536 1.354 -2.166; F -0.450 -1.595 0.651", "run_times": ["ωB97X-D3(BJ) relaxations of a neutral species, with its vibrations, and its single points in four functionals and with spin–orbit coupling, and its ions at that structure, its Hartree–Fock orbitals and its dipole in small fields, in PySCF (6 atoms): 266 s on 4 vCPUs (AMD EPYC).", "ωB97X-D3(BJ) single points of a neutral and its cation, with the neutral's Hartree–Fock orbitals and G0W0 levels, in PySCF (6 atoms): 43 s on 4 vCPUs (AMD EPYC)."]}